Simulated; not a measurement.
{"formula": "SrIrF6", "space_group": "Fm-3m", "property": "electric field gradients and quadrupole couplings", "method": {"name": "r²SCAN", "program": "dft", "known_error": "In our tests on 74 crystals, none a known magnet or with a U, 83 quadrupole couplings lay typically 10% from the measured ones, but small ones can be far off, and in four salts with nearly degenerate d orbitals Fe's Mössbauer splittings were mostly 1.6 to 3 times too large."}, "notes": ["The gradients are for atoms at rest. Vzz is the tensor's principal value of largest size. A coupling is the size of eQVzz/h, for the isotope's tabulated quadrupole moment Q (Stone, IAEA, INDC(NDS)-0833, 2021).", "Spin–orbit coupling is left out, which can move the gradients at and beside Ir. In our tests it moved some heavy elements' by next to nothing, and Bi's in Bi₂Se₃ by over half.", "The remaining notes are on the crystal's structure and ground state.", "With spin–orbit coupling a gap in r²SCAN is usually too narrow, so it needn't be nearer the real one than the gap without.", "The magnetic orders were compared without spin–orbit coupling, which is strong on Ir, and can change which is lowest.", "r²SCAN can choose the wrong magnetic order, or give one to a crystal that really has none."], "caution": "The crystal's structure or ground state is in some doubt; see the notes after the results.", "values": {"sites": {"Sr": {"Vzz_1e21_V_per_m2": -3.41, "asymmetry": 0.0, "isotope": "87Sr", "quadrupole_coupling_size_MHz": 25.2, "highest_NQR_line_MHz": 4.2}, "Ir": {"Vzz_1e21_V_per_m2": null}, "F": {"Vzz_1e21_V_per_m2": 18.2, "asymmetry": 0.0, "Vzz_axis": "along ⟨100⟩ (towards a neighbouring Ir)"}}}, "structure": {"cell": {"a": 8.681}, "sites": [["Sr", "4a", 0, 0, 0], ["Ir", "4b", 0.5, 0.5, 0.5], ["F", "24e", 0.2766, 0, 0]], "relaxed_in": "r²SCAN", "starting_structure": "a calculated one from the Alexandria database"}, "ground_state": {"method": "r²SCAN", "program": "dft", "energy_above_hull_meV_per_atom": 47, "magnetic_order": "ferromagnetic", "kind_of_order_is_decided_in_this_method": false}, "notes_on_the_results": {"notes": ["In 10²¹ V/m², Vzz comes out as −46.8 (asymmetry 0.00) at Ir. That isn't given as a value, since this run lacks the harder PAW data that we use for that element.", "Among the atoms of F, Vzz lies along 3 different directions.", "By Löwdin's projections, F's p orbital along the axis of Vzz holds 1.70 electrons, and the two across it 1.96 each on average. These counts move charge from anions to cations, so they compare only between sites with like neighbours, and to about 0.03 electron. In our tests such counts followed large changes of a gradient, but not always those of about 10%.", "The gradients are those of the magnetic state, whose order, uneven filling of the orbitals or slight distortion can give a site a gradient or an asymmetry that the structure's symmetry forbids. Where it makes a site's atoms differ, the largest is given. Vzz runs from +16.8 to +18.2 at F. An NQR line leaves out the hyperfine field of that order, which would split it.", "The remaining notes are on the crystal's structure and ground state.", "The crystal lies 47 meV per atom above another structure of this formula, one built by analogy with a form of BaIrF₆, in space group P-1.", "The magnetic order is undecided, since the lowest states are too close to rank with confidence.", "The gap depends on the order: in r²SCAN and on the same k-points, another state, with opposed spins and no net moment, has a gap that is 0.07 eV wider.", "A distortion to a lower symmetry shifts atoms by up to 0.04 Å, which is averaged out in the structure that is given.", "Without a U, the gap in r²SCAN of a compound with moments on an open d shell can be several times too narrow.", "Spin–orbit coupling takes the ground state's largest spin moment from 0.52 to 0.03 μB."]}, "run_times": {"this_property": ["r²SCAN single point with electric field gradients (16 atoms, 108 k-points, spin-polarised): 37 s on 4 vCPUs (AMD EPYC).", "r²SCAN single point (16 atoms, 108 k-points, spin-polarised): 50 s on 4 vCPUs (AMD EPYC).", "Together these used 5.8 vCPU-minutes."]}}